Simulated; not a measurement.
{"formula": "HfRh2", "space_group": "Pnma", "property": "optical response and colour of a metal", "method": {"name": "r²SCAN", "program": "dft", "known_error": "In our tests on 21 metals, its reflectance near 633 nm missed the measured one by 4 percentage points in the median, but by 19 to 28 in copper, TiN and AuAl₂, and in an earlier test by 38 in VN."}, "notes": ["The spectrum is that of independent particles, without local fields or spin–orbit coupling. The free electrons' damping isn't calculated, but taken as 0.1 eV. The transitions between bands are smeared by 0.1 eV, and their lifetimes, which would smooth peaks and dips, are left out.", "A reflectance is a flat surface's at normal incidence, and the colour is that of its mirror reflection in daylight. They and ε are means over polarisations. The film is free-standing and has that mean ε, and the sunlight is AM1.5G. The sphere is far smaller than the wavelength, and a value for a range is a mean over photon energy.", "The lowest plasmon is taken as the first energy at which ε₁ rises through zero with an ε₂ under 2, or under 5 if that zero is sharp. The strongest peak of energy loss can lie far higher. Over 8 eV ε₁ often grazes zero, so the plasmon can be many eV wide, and another zero could have counted. Its energy hasn't been tested against measurement."], "caution": "The crystal's structure or ground state is in some doubt; see the notes after the results.", "structure": {"cell": {"a": 5.462, "b": 4.283, "c": 8.112}, "sites": [["Hf", "4c", 0.1844, 0.25, 0.1061], ["Rh", "4c", 0.0499, 0.25, 0.7738], ["Rh", "4c", 0.1702, 0.25, 0.4372]], "relaxed_in": "r²SCAN", "starting_structure": "a calculated one from the Open Quantum Materials Database"}, "values": {"unscreened_plasma_energy_of_free_electrons_eV": 2.51, "least_unscreened_plasma_energy_over_polarisations_eV": 2.23, "polarisation_of_plasmon_and_onset": "along a", "lowest_plasmon_eV": 10.6, "interband_onset_eV": null, "reflectance_percent": {"450 nm": 47, "550 nm": 52, "633 nm": 55, "650 nm": 54}, "permittivity_at_633_nm": {"ε1": 2.6, "ε2": 23}, "interband_ε2": {"0.5 eV": 73, "0.75 eV": 54, "1 eV": 40, "1.25 eV": 38, "1.5 eV": 33, "2 eV": 23, "3 eV": 18, "5 eV": 15}, "colour_CIELAB": {"L*": 78, "a*": 0, "b*": 4, "C*": 4}, "sunlight_absorbed_by_an_opaque_piece_percent": 43, "daylight_through_a_10_nm_film_percent": 22, "width_of_hyperbolic_range_eV": 0.0, "absorption_of_a_small_sphere_in_water_um2_per_um3": {"400 to 700 nm": 12, "700 to 1350 nm": 4.1}, "mean_interband_ε2_from_800_to_2500_nm": 46}, "ground_state": {"method": "r²SCAN", "program": "dft", "energy_above_hull_meV_per_atom": 19, "magnetic_order": "none"}, "notes_on_the_results": {"notes": ["The free electrons' plasma energy is 2.51 eV (2.9 along a, 2.2 along b and 2.4 along c). The plasmon is given for light polarised along a, where the crystal conducts best. That polarisation's ε₁ first rises through zero at 1.16 eV, but with an ε₂ of 29 that is too damped to count as a plasmon. The lowest zero that is sharp, or has little loss, is the plasmon at 10.60 eV.", "For light polarised along a, the ε₂ of the transitions between bands is already over 1 at 0.3 eV, the lowest energy that is looked at, so no onset is given. A clear window, in which it stays under 1 just above the plasmon, is looked for only where the plasmon lies under 5 eV.", "At 633 nm, by axis, ε is 4.2 + 24i along a, 5.2 + 21i along b and −1.7 + 26i along c. Depending on the polarisation, it reflects 54% along a, 51% along b and 59% along c, a contrast of 8 points.", "The absorption of a small sphere of it in water has no strong, clear peak between 0.5 and 5 eV, but rises to 35 μm² per μm³ by 5 eV. The sphere's plasmon needs ε₁ near −3.5 and a small ε₂.", "From 1.34 eV to 2.66 eV, ε₁ is negative for one polarisation and positive for another, and that is the widest of several such stretches. But to count as hyperbolic it has to be larger in size than ε₂ in both, and no such range is 0.05 eV wide. Within that stretch it comes nearest at 2.12 eV, where ε is 2.6 + 22i along a, 6.2 + 20i along b and −3.9 + 22i along c.", "The remaining notes are on the crystal's structure and ground state.", "Another structure of this formula, one from Alexandria in space group Cmmm, lies 13 meV per atom below the crystal."]}, "run_times": {"this_property": ["r²SCAN single point with independent-particle optics (12 atoms, 320 k-points, 160-point k-mesh for the optics, 240 bands, k·p interpolation between the k-points): 3.5 min on 4 vCPUs (Intel Xeon)."]}}